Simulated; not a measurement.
{"formula": "Na4Sc3PaSe8", "space_group": "R-3m", "property": "magnetic ground state among collinear orders", "method": {"name": "r²SCAN", "program": "dft", "known_error": "On compounds of Ce, Yb and the actinides in our tests, it told rightly whether a magnet has a net moment or is an antiferromagnet in 29 of 41, and gave moments to 30 of 43 that have no magnetic order. Its competing phases and elements may have used any of our builds. Put on one zero, their energies agreed within 0.13 meV per atom in nine of ten, but about one magnetic run in fifty ended in another state."}, "notes": ["The moments are spins alone, and a site's is that within a sphere whose radius is about 0.4 of its atom's shortest bond.", "The values with spin–orbit coupling rest on a further run, with no atom moved and the spins started along c. All the others leave it out.", "Few compounds of Pa have been made, so a missing competing phase is likelier than usual.", "A partly filled 5f shell has several states in r²SCAN, and a calculation can end in one that is up to 0.1 eV per atom above the lowest, with another gap and another ranking of the magnetic orders.", "The moments on protactinium are the spins alone, without the orbital moment, which opposes the spin and is usually as large or larger. The real moments on protactinium, and their order, may be quite different, or they may vanish.", "The fillings of the 5f orbitals in these states weren't compared, so some of the difference between them may not be a coupling of the spins.", "r²SCAN can give a metal moments that are too large, or that the real one lacks, and can choose the wrong order."], "caution": "Some of these results are doubtful; see the notes after them.", "structure": {"cell": {"a": 7.985, "c": 20.776}, "sites": [["Na", "3a", 0, 0, 0], ["Na", "9e", 0.5, 0, 0], ["Sc", "9d", 0.5, 0, 0.5], ["Pa", "3b", 0, 0, 0.5], ["Se", "6c", 0, 0, 0.2394], ["Se", "18h", 0.1609, 0.8391, 0.0908]], "relaxed_in": "r²SCAN", "starting_structure": "a calculated one from the Alexandria database"}, "values": {"magnetic_order": "antiferromagnetic", "kind_of_order_is_decided_in_this_method": true, "net_moment_μB_per_formula_unit": 0.0, "site_moments_μB": {"Sc": [0.14, -0.14, 0.0], "Pa": [1.08, -1.08]}, "with_spin_orbit": {"sizes_of_spin_moments_μB": {"Sc": {"from": 0.0, "to": 0.15}, "Pa": 0.97}, "net_spin_moment_μB_per_formula_unit": 0.0}, "without_it_on_the_same_k_points": {"sizes_of_spin_moments_μB": {"Sc": {"from": 0.04, "to": 0.19}, "Pa": 1.08}, "net_spin_moment_μB_per_formula_unit": 0.25}, "list_of_orders": [{"order": "the ground state's order (spins opposed in 2/3 of the Pa–Pa pairs at 7.97 Å and 1/3 at 8.33 Å)", "energy_meV_per_magnetic_atom": -61}, {"order": "spins opposed in 2/3 of the Pa–Pa pairs at 7.97 Å and 2/3 at 8.33 Å", "energy_meV_per_magnetic_atom": -58}, {"order": "parallel spins", "energy_meV_per_magnetic_atom": 0}, {"order": "spins opposed in none of the Pa–Pa pairs at 7.97 Å and all at 8.33 Å", "energy_meV_per_magnetic_atom": 6.1}]}, "ground_state": {"method": "r²SCAN", "program": "dft", "energy_above_hull_meV_per_atom": 22}, "notes_on_the_results": {"notes": ["By their coarse meshes of k-points, the list's energies can be several meV off.", "Spins are opposed in 2/3 of the Pa–Pa pairs at 7.98 Å and in 1/3 at 8.32 Å. The spins form alternating (101) layers, 6.6 Å apart.", "This is the lowest state found from seven collinear starts. The list's distances and energies, per Pa, are from rougher runs with fewer k-points, on the structure to which parallel spins first relaxed. With the two compared states relaxed and with the full k-points, this state lies 48 meV per Pa below parallel spins. The list leaves out the state without moments, which lies at +360.", "Parallel spins gain 15.2 meV per Pa on leaving the crystal's symmetry, under which the electrons share a degenerate level's orbitals equally. That comes from filling some of those orbitals rather than others, together with the distortion, and mostly from the filling if the atoms hardly move. The comparison of the orders allows for it.", "Spin–orbit coupling, which the search of orders leaves out, splits an f shell's levels by itself, so the real crystal may gain nothing by distorting.", "The ground state's Fermi level lies about 0.5 eV above a gap of about 1.7 eV, with 4 electrons between them for every 32 atoms. r²SCAN puts the filled 5f levels of protactinium too high and the empty ones too low, which can close a gap.", "Spin–orbit coupling takes the ground state's density of states at the Fermi level from 0.52 to 0.65 per eV per atom."]}}